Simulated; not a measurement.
{"formula": "NaInSe2", "space_group": "R-3m", "property": "relaxed structure and ground state", "method": {"name": "optB88-vdW", "program": "VASP 6.6.1", "in_general": "The crystal is relaxed with density functional theory in VASP, a plane-wave PAW code, using optB88-vdW, a nonlocal van der Waals functional, with spin. DFT starts from a learned potential's guess (PET-MAD or PET-OMat) where that lies near the starting structure, and from the starting structure too where the guess goes far. A few collinear magnetic orders are tried wherever a moment survives, and the relaxation keeps the starting symmetry unless such an order lowers it. All this is at 0 K, for perfectly ordered crystals, without zero-point energy, spin–orbit coupling or a Hubbard U. VASP gives the energies, forces and stresses, and our own optimiser moves the atoms and the cell, with the stress corrected for the finite cutoff."}, "structure": {"cell": {"a": 4.031, "c": 20.913}, "sites": [["Na", "3a", 0, 0, 0], ["In", "3b", 0, 0, 0.5], ["Se", "6c", 0, 0, 0.2416]], "relaxed_in": "optB88-vdW", "starting_structure": "a measured one from the Crystallography Open Database", "before_relaxation": {"space_group": "R-3m", "cell": {"a": 3.972, "c": 20.89}, "sites": [["Na", "3a", 0, 0, 0], ["In", "3b", 0, 0, 0.5], ["Se", "6c", 0, 0, 0.24]]}}, "values": {"volume_Å3_per_atom": 24.52, "density_g_per_cm3": 5.01, "formation_energy_eV_per_atom": -0.848, "band_gap_eV": 0.93, "least_direct_gap_eV": 1.08, "magnetic_order": "none"}, "measured": ["Measured at an unlisted temperature: a = 3.972 Å and c = 20.890 Å (Hoppe et al., Zeitschrift für anorganische und allgemeine Chemie 309, 49, 1961; COD 1537426). The relaxed volume is 3.1% larger. In the measured cell, the relaxed fractional coordinates put every atom within 0.04 Å of its measured place."], "notes_on_the_results": {"notes": ["Relaxed NaInSe₂: space group R-3m, 4 atoms in the primitive cell, 24.52 Å³ per atom, 5.01 g/cm³", "Neighbours: Na has 6 Se at 3.02 Å [NaSe₆ octahedron, angles 84 to 96°]. In has 6 Se at 2.81 Å [InSe₆ octahedron]. Se has 3 In at 2.81 Å and 3 Na at 3.02 Å.", "Formation energy: −0.848 eV per atom, from bcc Na (space group Im-3m), tetragonal In (space group I4/mmm) and trigonal Se (space group P3_121).", "Magnetism: no moments survive from a start with parallel spins.", "Band gap (optB88-vdW): 0.93 eV, indirect, from a point near k = (0, 0.13, 1.11) to Γ. The least direct gap is 1.08 eV, at Γ. Here k is in the reciprocal axes of the conventional cell."]}, "run_times": {"this_calculation": ["VASP, optB88-vdW single point, 2 runs (4 atoms): 32 s (49 k-points, spin-polarised, light settings) and 34 s (242 k-points) on 16 vCPUs (AMD EPYC).", "The learned potential PET-OMat, finite-difference Hessian to precondition DFT's relaxation (4 atoms): 9 s on 4 vCPUs (AMD EPYC).", "VASP, optB88-vdW relaxation (4 atoms, 108 k-points, 3 steps): 30 s on 16 vCPUs (AMD EPYC).", "VASP, optB88-vdW single point with band energies (4 atoms, 242 k-points, bands at 195 k-points): 71 s on 16 vCPUs (Intel Xeon).", "Together these used 45 vCPU-minutes."]}}